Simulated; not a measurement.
{"material": "amorphous Ho₀.₆Sc₀.₄O₁.₅ on 4H-SiC", "family": "amorphous insulators on GaN and silicon carbide", "design": {"channel": "4H-SiC", "host": "Ho", "guest": "Sc", "share": 0.4, "nitrogen": 0}, "what": "one cell of amorphous Ho₀.₆Sc₀.₄O₁.₅", "formula": "Ho24Sc16O60", "method": "Quenched from the melt with the learned potential PET-MAD, which also gave the vibrations, and relaxed with its cell in r²SCAN (our DFT code). The gap with vibrations is from one snapshot, so its difference from the gap at rest is noisy. A gap is at Γ. It passes over one filled level for every 20 anions, and up to as many empty ones that are spread over fewer than ten atoms. The optical permittivity is from r²SCAN in VASP.", "check_against_measurements": {"summary": "Barriers for holes were compared with 18 photoemission values from three groups, mostly of simple oxides on GaN. A change of insulator within one group's values was 0.63 eV off, against 1.03 eV for predicting no change, but among the metal oxides alone it was hardly better than predicting no change. Barriers for electrons failed the same check (1.6 eV off, no better than no change), and oxynitrides, the interface's own dipole and the other properties are unchecked.", "properties": {"barrier for holes": {"bar": "missed, with an error in a change of 0.63 eV, where 0.5 was allowed and predicting no change gives 1.03", "least_change_taken_as_resolved": "0.65 eV"}}, "failed": {"barrier for electrons": "an error in a change of 1.63 eV, against a bar of 0.50 and 1.60 for predicting no change"}}, "known_limit": "Against 12 measured cases on GaN and SiC, ten of this method's conduction edges were within about 0.8 eV, as often high as low. MgO's was about 3 eV too low, and that of an oxide of Al and Ti 1.5 eV too high. So a change in the barrier for electrons between insulators was no better than predicting none. Where our DFT code holds a lanthanide's 4f shell in the core, it uses pslibrary's PAW files with an added f projector. That projector was set by agreement with VASP, so a repeat in VASP isn't wholly independent.", "caveats": ["The learned potential treated Ho as Y. DFT has Ho with its 4f shell in the core, so the edges leave out any 4f levels.", "By our own rule, a cell is partly crystallised if its cations' strongest Bragg peak is over half a perfect crystal's. Glassy ones have 0.15 to 0.4 of it, and some lie between.", "The hybrid's gaps of these glasses can miss those of real films by about 2 eV either way. Silica's is 9.9 eV against a measured 8.9 (Afanas'ev and Stesmans, 2000), and MgO's barriers on GaN are 2.3 eV for holes and 0.1 for electrons, against a measured 1.2 and 2.8 (Supardan and colleagues, 2019)."], "quench_ps": 13.8, "partly_crystallised": false, "density_g_cm3": 6.674, "optical_permittivity_zz": 3.901, "gap_ev": {"r2scan": 4.373, "hse06": 5.391, "dielectric_dependent_pbe0": 6.184, "dielectric_dependent_pbe0_with_vibrations": 5.849}, "cations": {"Ho": {"anions_around": 6.25, "median_bond_angstrom": 2.28}, "Sc": {"anions_around": 5.438, "median_bond_angstrom": 2.083}}, "largest_force_left_ev_angstrom": 0.049, "structure_from_learned_potential": {"lattice_angstrom": [[11.276, 0.0, 0.0], [0.0, 11.276, 0.0], [0.0, 0.0, 11.276]], "sites_fractional": [["O", 0.2104, 0.5568, 0.4527], ["Ho", 0.0675, 0.8386, 0.5794], ["Ho", 0.7896, 0.0642, 0.8984], ["O", 0.2149, 0.6446, 0.1938], ["Ho", 0.079, 0.6562, 0.3468], ["O", 0.9682, 0.2303, 0.2153], ["Sc", 0.5997, 0.3119, 0.3622], ["Ho", 0.3513, 0.5603, 0.3188], ["O", 0.3538, 0.9928, 0.7733], ["Sc", 0.8265, 0.5368, 0.3254], ["Ho", 0.2837, 0.8123, 0.8191], ["O", 0.0944, 0.869, 0.7911], ["O", 0.8171, 0.0977, 0.7052], ["O", 0.2472, 0.9104, 0.9957], ["O", 0.4611, 0.4814, 0.6005], ["Ho", 0.6329, 0.8065, 0.1367], ["O", 0.7859, 0.4407, 0.0275], ["O", 0.004, 0.649, 0.5431], ["Ho", 0.9356, 0.7746, 0.8554], ["O", 0.3244, 0.2349, 0.6053], ["O", 0.2814, 0.3709, 0.3107], ["Ho", 0.7917, 0.2639, 0.1415], ["O", 0.4283, 0.7003, 0.4498], ["O", 0.7345, 0.3993, 0.2674], ["O", 0.4024, 0.1076, 0.0681], ["O", 0.9257, 0.9422, 0.9581], ["O", 0.1863, 0.1919, 0.9998], ["O", 0.4224, 0.6733, 0.7715], ["O", 0.6914, 0.167, 0.2778], ["Ho", 0.7209, 0.9263, 0.6364], ["Sc", 0.0894, 0.3373, 0.3071], ["Sc", 0.3343, 0.7628, 0.1008], ["O", 0.0427, 0.8483, 0.3556], ["O", 0.271, 0.6632, 0.9562], ["O", 0.1133, 0.0216, 0.5381], ["O", 0.7166, 0.6379, 0.1996], ["Sc", 0.4703, 0.3146, 0.6551], ["O", 0.0945, 0.2645, 0.4739], ["Ho", 0.4925, 0.0244, 0.8993], ["Sc", 0.0435, 0.2799, 0.048], ["O", 0.1103, 0.4102, 0.1472], ["O", 0.2119, 0.1518, 0.2701], ["O", 0.0647, 0.4075, 0.9178], ["Sc", 0.2558, 0.0175, 0.1445], ["Ho", 0.5862, 0.5089, 0.1512], ["O", 0.4954, 0.8356, 0.9831], ["Sc", 0.7263, 0.2539, 0.6677], ["Ho", 0.6023, 0.7245, 0.8464], ["Ho", 0.3243, 0.2921, 0.1335], ["O", 0.4588, 0.2084, 0.3129], ["Ho", 0.9631, 0.8424, 0.1505], ["Sc", 0.3896, 0.5368, 0.8897], ["O", 0.5286, 0.4794, 0.3454], ["Ho", 0.8846, 0.4156, 0.842], ["O", 0.128, 0.1475, 0.7534], ["O", 0.6534, 0.9299, 0.82], ["Sc", 0.8397, 0.6568, 0.6204], ["Sc", 0.3112, 0.209, 0.4116], ["O", 0.0042, 0.6726, 0.0052], ["O", 0.0757, 0.9949, 0.1479], ["O", 0.4691, 0.6694, 0.1763], ["O", 0.4151, 0.361, 0.8223], ["Sc", 0.5447, 0.1226, 0.175], ["Ho", 0.5789, 0.5982, 0.5141], ["O", 0.9882, 0.4691, 0.3733], ["O", 0.6292, 0.9297, 0.4707], ["Ho", 0.3096, 0.6095, 0.6089], ["O", 0.1964, 0.4725, 0.7015], ["Ho", 0.2159, 0.3187, 0.8212], ["Ho", 0.0598, 0.4503, 0.5616], ["Sc", 0.2678, 0.0636, 0.6335], ["Ho", 0.0462, 0.0497, 0.3415], ["Ho", 0.585, 0.3274, 0.9172], ["Ho", 0.987, 0.154, 0.606], ["O", 0.5529, 0.541, 0.95], ["O", 0.8927, 0.2219, 0.9609], ["O", 0.7655, 0.5683, 0.4835], ["O", 0.9348, 0.647, 0.2216], ["Ho", 0.1044, 0.0223, 0.9165], ["O", 0.797, 0.9057, 0.2126], ["O", 0.349, 0.0386, 0.4766], ["Sc", 0.1499, 0.5498, 0.0402], ["O", 0.6145, 0.2848, 0.5359], ["O", 0.3223, 0.8847, 0.2345], ["O", 0.5632, 0.9574, 0.2418], ["O", 0.7044, 0.3835, 0.7788], ["Ho", 0.4423, 0.8957, 0.3935], ["O", 0.8758, 0.0594, 0.4486], ["O", 0.6662, 0.7219, 0.6558], ["O", 0.885, 0.8288, 0.6619], ["O", 0.2439, 0.7892, 0.6266], ["Sc", 0.8419, 0.6074, 0.0671], ["O", 0.5793, 0.1862, 0.7721], ["O", 0.6524, 0.1355, 0.0179], ["Sc", 0.734, 0.0055, 0.3465], ["O", 0.295, 0.4349, 0.0043], ["O", 0.8789, 0.5983, 0.78], ["O", 0.5293, 0.324, 0.1126], ["O", 0.9158, 0.3339, 0.6581], ["O", 0.7572, 0.7399, 0.9799]]}, "structure_after_r2scan": {"lattice_angstrom": [[11.464, -0.172, -0.117], [-0.172, 11.014, 0.244], [-0.117, 0.244, 11.118]], "sites_fractional": [["O", 0.2096, 0.5541, 0.4518], ["Ho", 0.0652, 0.8384, 0.574], ["Ho", 0.7877, 0.0624, 0.9039], ["O", 0.2159, 0.6416, 0.1922], ["Ho", 0.0824, 0.6597, 0.3401], ["O", 0.9679, 0.2225, 0.2286], ["Sc", 0.6008, 0.3082, 0.3635], ["Ho", 0.3505, 0.5587, 0.3195], ["O", 0.3528, 0.997, 0.776], ["Sc", 0.8278, 0.5403, 0.3296], ["Ho", 0.281, 0.8132, 0.8161], ["O", 0.0955, 0.8671, 0.7866], ["O", 0.8157, 0.1019, 0.7109], ["O", 0.2438, 0.9065, 0.9962], ["O", 0.4606, 0.4851, 0.6112], ["Ho", 0.6307, 0.8071, 0.1331], ["O", 0.7809, 0.4359, 0.0231], ["O", 0.0007, 0.6501, 0.5353], ["Ho", 0.936, 0.773, 0.8502], ["O", 0.3273, 0.2338, 0.5985], ["O", 0.2807, 0.3707, 0.3017], ["Ho", 0.7961, 0.2646, 0.1473], ["O", 0.4294, 0.6988, 0.4507], ["O", 0.7341, 0.401, 0.2681], ["O", 0.405, 0.1037, 0.066], ["O", 0.9271, 0.9417, 0.9498], ["O", 0.192, 0.1874, 0.0027], ["O", 0.421, 0.6813, 0.7697], ["O", 0.6904, 0.1661, 0.2832], ["Ho", 0.7284, 0.9289, 0.6352], ["Sc", 0.0902, 0.3462, 0.3127], ["Sc", 0.3358, 0.7638, 0.0991], ["O", 0.0415, 0.8526, 0.3493], ["O", 0.2739, 0.6623, 0.9537], ["O", 0.1102, 0.0277, 0.5322], ["O", 0.7171, 0.6401, 0.1974], ["Sc", 0.4707, 0.311, 0.6621], ["O", 0.088, 0.2737, 0.4827], ["Ho", 0.4951, 0.0301, 0.8958], ["Sc", 0.0473, 0.265, 0.0569], ["O", 0.0839, 0.4157, 0.1453], ["O", 0.2119, 0.1473, 0.2705], ["O", 0.0695, 0.3965, 0.9156], ["Sc", 0.2526, 0.016, 0.1432], ["Ho", 0.5829, 0.5102, 0.1565], ["O", 0.4974, 0.8392, 0.9822], ["Sc", 0.7289, 0.2614, 0.669], ["Ho", 0.599, 0.7295, 0.844], ["Ho", 0.3335, 0.2859, 0.1323], ["O", 0.4586, 0.2025, 0.3096], ["Ho", 0.954, 0.8494, 0.1444], ["Sc", 0.3878, 0.535, 0.8888], ["O", 0.5255, 0.4759, 0.3485], ["Ho", 0.8907, 0.4099, 0.8466], ["O", 0.1265, 0.1475, 0.7525], ["O", 0.6509, 0.9336, 0.8157], ["Sc", 0.8395, 0.6543, 0.6179], ["Sc", 0.3172, 0.2043, 0.409], ["O", 0.0011, 0.6657, 0.0024], ["O", 0.0722, 0.0033, 0.1369], ["O", 0.4701, 0.6678, 0.1775], ["O", 0.4161, 0.3546, 0.8321], ["Sc", 0.5473, 0.1216, 0.1722], ["Ho", 0.5788, 0.5975, 0.5162], ["O", 0.9878, 0.4739, 0.3748], ["O", 0.6284, 0.9262, 0.4732], ["Ho", 0.3137, 0.615, 0.6064], ["O", 0.2029, 0.4782, 0.707], ["Ho", 0.2171, 0.3152, 0.8283], ["Ho", 0.0609, 0.4552, 0.5677], ["Sc", 0.2637, 0.0611, 0.631], ["Ho", 0.0421, 0.0531, 0.3377], ["Ho", 0.5931, 0.3358, 0.9204], ["Ho", 0.9847, 0.1531, 0.6073], ["O", 0.5506, 0.545, 0.9517], ["O", 0.8939, 0.2195, 0.9707], ["O", 0.7596, 0.5666, 0.4838], ["O", 0.9321, 0.6565, 0.2211], ["Ho", 0.1051, 0.0183, 0.9144], ["O", 0.7949, 0.9162, 0.2002], ["O", 0.3487, 0.0319, 0.4792], ["Sc", 0.1464, 0.5478, 0.0345], ["O", 0.6102, 0.2888, 0.5403], ["O", 0.3245, 0.8819, 0.2361], ["O", 0.5665, 0.9498, 0.2421], ["O", 0.7104, 0.3909, 0.7777], ["Ho", 0.4441, 0.8962, 0.3949], ["O", 0.873, 0.0476, 0.456], ["O", 0.6709, 0.7186, 0.6591], ["O", 0.8875, 0.8299, 0.656], ["O", 0.2406, 0.7931, 0.6215], ["Sc", 0.8389, 0.6052, 0.0658], ["O", 0.5805, 0.1908, 0.7785], ["O", 0.6567, 0.1403, 0.0216], ["Sc", 0.7342, 0.9995, 0.3455], ["O", 0.2895, 0.4318, 0.0076], ["O", 0.8936, 0.5936, 0.7761], ["O", 0.5302, 0.323, 0.1137], ["O", 0.9156, 0.3352, 0.661], ["O", 0.7596, 0.7408, 0.9733]]}, "run_times": ["r²SCAN and HSE06 on the channel's crystal in our DFT code (8 atoms): 8 s on 16 vCPUs (Intel Xeon).", "melt, quench and vibrations of the glass with PET-MAD, 6 runs (100 atoms): 1,710 to 2,036 s each on 4 vCPUs (AMD EPYC).", "r²SCAN relaxation of the glass in our DFT code, 6 runs (100 atoms): 147 to 915 s each on 16 vCPUs (AMD EPYC, Intel Xeon).", "levels of the glass in our DFT code, once with HSE06 and twice with dielectric-dependent PBE0, 6 runs (100 atoms): 235 to 449 s each on 16 vCPUs (AMD EPYC, Intel Xeon).", "melt and quench of the insulator on the channel with PET-MAD, 10 runs (275 atoms): 634 to 1,998 s each on 16 vCPUs (AMD EPYC, Intel Xeon).", "r²SCAN relaxation of the stack in our DFT code, 10 runs (371 atoms): 213 to 858 s each on 16 vCPUs (AMD EPYC, Intel Xeon)."]}